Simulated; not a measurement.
{"formula": "Hf3ZrO8", "space_group": "I-42m", "property": "core-level binding energy in X-ray photoemission", "of": {"line": "Hf 4f7/2"}, "method": {"name": "HSE06 without the valence electrons' spin–orbit coupling, with a core electron taken out of one atom in a supercell of 96 atoms, and the valence electrons relaxed (ΔSCF)", "program": "our DFT code", "known_error": "In our tests without moments, this calculation in HSE06 put 15 measured lines of elements past Ti too low by 0.4 to 2.8 eV, so only differences between one element's crystals should be set against measurements."}, "notes": ["The hole leaves the supercell charged. Our DFT code adds 0.42 eV for its periodic images, with the electrons' permittivity of 4.5 to 5.0 that it gives in r²SCAN.", "Counted from the valence band's top, an energy tells as much of that top as of the atom's charge, and a spectrum that is counted from the Fermi level would lie higher.", "The sites of Hf are numbered as the structure lists them, and a value without a site is the mean over its atoms.", "The energies are the calculation's own, with no measured line to set their scale. In the supercell, our DFT code's search for a lower state of the electrons was off. Satellites, vibrations and surfaces are left out.", "The remaining notes are on the crystal's structure and ground state.", "The gap in r²SCAN is typically 20 to 30% too narrow, by our tests."], "structure": {"cell": {"a": 5.067, "c": 10.419}, "sites": [["Hf", "2a", 0, 0, 0], ["Hf", "4d", 0, 0.5, 0.25], ["Zr", "2b", 0, 0, 0.5], ["O", "8i", 0.2487, 0.2487, 0.0985], ["O", "8i", 0.2498, 0.2498, 0.3478]], "relaxed_in": "r²SCAN", "starting_structure": "an ordered model of a disordered alloy, made by putting other elements into a structure from the Materials Project or the Crystallography Open Database and relaxing it with the learned potential PET-OMat"}, "values": {"binding_energy_from_the_valence_band_top_eV": 13.5, "binding_energy_from_the_valence_band_top_by_site_eV": {"Hf1": 13.49, "Hf2": 13.51}, "counted_from": "the valence band's top"}, "ground_state": {"method": "r²SCAN", "program": "our DFT code", "energy_above_hull_meV_per_atom": 43, "magnetic_order": "none"}, "repeats": [{"of": "a core-hole calculation", "report": ["By VASP in HSE06, with a hole in the same supercell, the lines of Hf 4f7/2 span 0.03 eV. VASP gives no absolute energies, so their mean isn't repeated."]}], "notes_on_the_results": {"notes": ["The same calculation in plain r²SCAN gives a mean of 14.75 eV. Part of that difference is the core's own, and alike in all of the element's crystals."]}, "run_times": {"this_property": ["Our DFT code, HSE06 single point (12 atoms, 72 k-points): 26 s on 16 vCPUs (AMD EPYC).", "Our DFT code, r²SCAN DFPT permittivity and Born charges with their ground state (12 atoms, 75 k-points, further k-points of its own for the field's response): 18 s on 4 vCPUs (AMD EPYC).", "pydefect, image-charge correction: 2 s on 4 vCPUs (Intel Xeon).", "Our DFT code, HSE06 ΔSCF core-level binding energy from a ground state and a spin-polarised core-hole run, 2 runs (96 atoms, 9 k-points): 26 to 32 min each on 32 vCPUs (AMD EPYC).", "Our DFT code, r²SCAN single point (12 atoms, 72 k-points): 10 s on 4 vCPUs (AMD EPYC).", "Our DFT code, r²SCAN ΔSCF core-level binding energy from a ground state and a spin-polarised core-hole run, 2 runs (96 atoms, 9 k-points): 2.5 to 3.0 min each on 16 vCPUs (AMD EPYC).", "Together these used 33 vCPU-hours."]}}